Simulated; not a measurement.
{"formula": "Ba3CaPa2O9", "space_group": "P-3m1", "property": "phonon spectrum", "method": {"name": "harmonic phonons by finite displacements in r²SCAN", "program": "Our DFT code for the forces and phonopy 4.13 for the interpolation, with our own scripts for the force constants and sums", "known_error": "In our tests of r²SCAN, 11 of 136 crystals with a measured structure had an imaginary mode, and in 7 crystals whose lowest mode was at 20i to 73i cm⁻¹, VASP's lay within 9 cm⁻¹ of it."}, "notes": ["The force constants are from frozen waves at 4 distinct wavevectors, on a superlattice that is at least 12 Å across.", "The LO–TO splitting is from Born charges and ε∞ found by perturbation theory in our DFT code with r²SCAN.", "The zone's boundary is listed only where a wave doubles the cell.", "The dispersion's lines are in the reciprocal axes of the conventional cell, and run from Γ up to the wave that doubles the primitive cell. A point with * is interpolated, which is least sure for the lowest branches, and can make a real mode imaginary. At ζ = 0 the longitudinal modes have their shift for that direction.", "A negative frequency is an imaginary one.", "The vibrations are calculated without spin–orbit coupling, which can shift them with such heavy atoms.", "The remaining notes are on the crystal's structure and ground state.", "Few compounds of Pa have been made, so a missing competing phase is likelier than usual.", "Where empty 5f levels set the gap, that in r²SCAN can be far narrower than a hybrid functional's, and we haven't tested it against measurement.", "With spin–orbit coupling a gap in r²SCAN is usually too narrow, so it needn't be nearer the real one than the gap without."], "caution": "Some of these results are doubtful; see the notes after them.", "values": {"has_imaginary_modes": true, "most_imaginary_frequency_cm-1": -154, "most_imaginary_at": "A", "highest_frequency_cm-1": 784, "optical_frequencies_at_gamma_cm-1": [-128, -114, -114, -100, -86, -86, -30, -26, -26, 42, 42, 50, 50, 64, 72, 132, 139, 139, 172, 183, 183, 202, 202, 206, 259, 264, 264, 270, 270, 286, 286, 310, 316, 429, 429, 517, 517, 533, 535, 535, 741, 780], "frequencies_at_zone_boundary_cm-1": {"A": [-154, -153, -153, -40, -40, 10, 10, 40, 46, 46, 52, 53, 53, 56, 56, 72, 93, 104, 111, 147, 164, 164, 174, 174, 207, 207, 228, 228, 262, 271, 280, 280, 293, 293, 297, 347, 427, 427, 524, 524, 529, 529, 691, 725, 784], "M": [-140, -63, -53, -29, 16, 35, 39, 40, 57, 57, 59, 60, 64, 72, 86, 91, 116, 118, 127, 142, 152, 170, 178, 186, 208, 210, 224, 232, 234, 239, 255, 289, 293, 296, 331, 343, 431, 492, 505, 524, 527, 540, 676, 742, 762], "L": [-113, -90, -65, -42, -39, -12, 37, 38, 57, 58, 59, 61, 74, 75, 78, 88, 106, 132, 139, 150, 160, 166, 183, 187, 203, 208, 228, 236, 239, 242, 245, 268, 290, 315, 322, 337, 433, 497, 516, 521, 534, 540, 654, 742, 763]}, "dispersion_cm-1": {"(ζ, 0, 0)": {"ζ = 0": [-128, -114, -112, -100, -86, -86, -30, -26, 0, 0, 0, 42, 42, 45, 50, 64, 72, 105, 132, 139, 139, 172, 183, 183, 202, 206, 252, 259, 264, 265, 270, 270, 286, 300, 310, 316, 429, 448, 517, 517, 533, 535, 677, 741, 780], "ζ = 1/4*": [-135, -103, -84, -50, -50, -38, 18, 33, 39, 42, 46, 52, 59, 65, 71, 72, 76, 106, 128, 150, 154, 156, 168, 178, 206, 212, 237, 241, 255, 261, 265, 279, 290, 292, 320, 333, 430, 466, 520, 524, 527, 532, 677, 739, 772], "ζ = 1/2": [-140, -63, -53, -29, 16, 35, 39, 40, 57, 57, 59, 60, 64, 72, 86, 91, 116, 118, 127, 142, 152, 170, 178, 186, 208, 210, 224, 232, 234, 239, 255, 289, 293, 296, 331, 343, 431, 492, 505, 524, 527, 540, 676, 742, 762]}, "(ζ, ζ, 0)": {"ζ = 0": [-128, -114, -112, -100, -86, -86, -30, -26, 0, 0, 0, 42, 42, 45, 50, 64, 72, 105, 132, 139, 139, 172, 183, 183, 202, 206, 252, 259, 264, 265, 270, 270, 286, 300, 310, 316, 429, 448, 517, 517, 533, 535, 677, 741, 780], "ζ = 1/3*": [-103, -101, -101, -26, 28, 28, 35, 49, 49, 53, 66, 66, 86, 86, 91, 115, 115, 125, 142, 154, 154, 160, 183, 183, 200, 200, 215, 236, 237, 237, 272, 272, 284, 309, 337, 337, 433, 493, 493, 534, 534, 539, 673, 751, 751], "ζ = 1/2": [-140, -63, -53, -29, 16, 35, 39, 40, 57, 57, 59, 60, 64, 72, 86, 91, 116, 118, 127, 142, 152, 170, 178, 186, 208, 210, 224, 232, 234, 239, 255, 289, 293, 296, 331, 343, 431, 492, 505, 524, 527, 540, 676, 742, 762]}, "(0, 0, ζ)": {"ζ = 0": [-128, -114, -114, -100, -86, -86, -26, -26, 0, 0, 0, 38, 42, 42, 50, 50, 72, 116, 132, 139, 139, 172, 183, 183, 202, 202, 253, 263, 264, 264, 270, 270, 286, 286, 310, 341, 429, 429, 517, 517, 535, 535, 681, 741, 780], "ζ = 1/4*": [-145, -140, -140, -56, -53, -53, -18, -18, 32, 32, 38, 47, 47, 51, 51, 55, 72, 114, 125, 150, 150, 161, 179, 179, 203, 203, 245, 245, 258, 267, 278, 278, 290, 290, 303, 344, 428, 428, 520, 520, 533, 533, 685, 733, 782], "ζ = 1/2": [-154, -153, -153, -40, -40, 10, 10, 40, 46, 46, 52, 53, 53, 56, 56, 72, 93, 104, 111, 147, 164, 164, 174, 174, 207, 207, 228, 228, 262, 271, 280, 280, 293, 293, 297, 347, 427, 427, 524, 524, 529, 529, 691, 725, 784]}}, "density_of_states": {"bin_width_cm-1": 40, "percent_of_modes": [4, 15, 7, 7, 7, 9, 8, 5, 4, 0, 2, 1, 3, 7, 0, 0, 2, 0, 3, 2], "percent_imaginary": 12.3}, "mean_frequency_cm-1": null, "zero_point_energy_meV_per_atom": null, "vibrational_entropy_J_per_K_mol_atoms": null, "isochoric_heat_capacity_J_per_K_mol_atoms": null}, "structure": {"cell": {"a": 6.235, "c": 7.674}, "sites": [["Ba", "1a", 0, 0, 0], ["Ba", "2d", "1/3", "2/3", 0.3551], ["Ca", "1b", 0, 0, 0.5], ["Pa", "2d", "1/3", "2/3", 0.8304], ["O", "3e", 0.5, 0, 0], ["O", "6i", 0.1732, 0.8268, 0.6722]], "relaxed_in": "r²SCAN", "starting_structure": "a calculated one from the Alexandria database"}, "ground_state": {"method": "r²SCAN", "program": "our DFT code", "energy_above_hull_meV_per_atom": 3, "magnetic_order": "none"}, "notes_on_the_results": {"notes": ["There are imaginary modes at 4 of the 4 wavevectors that were calculated. The lowest calculated mode is 154i cm⁻¹ at A. It has 100% of its kinetic energy on O, and moves the atoms mostly perpendicular to c. O moves furthest. So the crystal would distort at 0 K, unless zero-point motion prevents it. Heat can make such a structure stable, which harmonic phonons can't show.", "The optical frequencies at Γ are without the shift of the longitudinal modes, which takes none above the highest.", "The sums over the modes don't count as values, since they need every mode to be real. With every imaginary mode, which is 12.3% of all, taken as a real one of the same size, the sums over the zone give a mean frequency of 234 cm⁻¹, a zero-point energy of 43.5 meV per atom, and at 298 K an entropy of 33.7 and a heat capacity of 21.6 J/(K·mol of atoms). The lowest gap in the spectrum runs from 347 to 427 cm⁻¹."]}, "run_times": {"this_property": ["Our DFT code, r²SCAN single point, 17 runs (15 atoms, 4×4×4 k-mesh): 9 to 36 s each on 4 vCPUs, summing to 5.3 min.", "Our DFT code, r²SCAN single point, 36 runs (30 atoms, 32 k-points): 11 to 38 s each on 16 vCPUs, summing to 13 min.", "Our DFT code, r²SCAN DFPT permittivity and Born charges with their ground state (15 atoms, 36 k-points, 48-point k-mesh for the field's response in a reduced basis, 192-point k-mesh for the sum of the electric susceptibility): 2.1 min on 16 vCPUs (Intel Xeon).", "phonopy, phonon spectrum and thermal properties from given force constants (15 atoms): 9 s on 4 vCPUs (Intel Xeon).", "phonopy, phonon density of states from given force constants (15 atoms): 4 s on 4 vCPUs (Intel Xeon).", "phonopy, phonon dispersion from given force constants (15 atoms): 2 s on 4 vCPUs (Intel Xeon).", "Together these used 4.5 vCPU-hours."]}}